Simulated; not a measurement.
{"formula": "C17H15BrOS", "space_group": "P2_1", "property": "electric field gradients and quadrupole couplings", "method": {"name": "r²SCAN+rVV10", "program": "dft", "known_error": "In our tests on 74 crystals, 83 quadrupole couplings of various elements lay typically 10% from the measured ones, and within 25% four times in five, though small ones can be far off."}, "notes": ["The gradients are for atoms at rest. Vzz is the tensor's principal value of largest size. A coupling is the size of eQVzz/h, for the isotope's tabulated quadrupole moment Q (Stone, IAEA, INDC(NDS)-0833, 2021). A site's number counts its element's sites in the structure's order.", "Our tests had no ²H. Where water or a CH₃, NH₃ or NH₄ group turns, a measured coupling is an average, and can be far smaller.", "The remaining notes are on the crystal's structure and ground state.", "In a crystal of molecules, the gap in r²SCAN+rVV10 was typically 35 to 45% narrower than by G₀W₀ in our tests."], "caution": "Some of these results are doubtful; see the notes after them.", "values": {"sites": {"C1": {"Vzz_1e21_V_per_m2": -3.18, "asymmetry": 0.89}, "C2": {"Vzz_1e21_V_per_m2": 2.72, "asymmetry": 0.06}, "C3": {"Vzz_1e21_V_per_m2": 2.97, "asymmetry": 0.18}, "C4": {"Vzz_1e21_V_per_m2": 0.83, "asymmetry": 0.36}, "C5": {"Vzz_1e21_V_per_m2": 2.39, "asymmetry": 0.31}, "C6": {"Vzz_1e21_V_per_m2": -3.42, "asymmetry": 0.82}, "C7": {"Vzz_1e21_V_per_m2": 2.23, "asymmetry": 0.61}, "C8": {"Vzz_1e21_V_per_m2": -1.13, "asymmetry": 0.84}, "C9": {"Vzz_1e21_V_per_m2": 2.58, "asymmetry": 0.23}, "C10": {"Vzz_1e21_V_per_m2": 2.29, "asymmetry": 0.39}, "C11": {"Vzz_1e21_V_per_m2": 1.96, "asymmetry": 0.31}, "C12": {"Vzz_1e21_V_per_m2": 2.91, "asymmetry": 0.14}, "C13": {"Vzz_1e21_V_per_m2": -3.52, "asymmetry": 0.68}, "C14": {"Vzz_1e21_V_per_m2": 1.97, "asymmetry": 0.24}, "C15": {"Vzz_1e21_V_per_m2": 2.64, "asymmetry": 0.27}, "C16": {"Vzz_1e21_V_per_m2": 2.65, "asymmetry": 0.23}, "C17": {"Vzz_1e21_V_per_m2": 0.68, "asymmetry": 0.29}, "H1": {"Vzz_1e21_V_per_m2": 2.79, "asymmetry": 0.03, "isotope": "2H", "quadrupole_coupling_size_MHz": 0.193, "highest_NQR_line_MHz": 0.146}, "H2": {"Vzz_1e21_V_per_m2": 2.8, "asymmetry": 0.03, "isotope": "2H", "quadrupole_coupling_size_MHz": 0.194, "highest_NQR_line_MHz": 0.147}, "H3": {"Vzz_1e21_V_per_m2": 2.81, "asymmetry": 0.04, "isotope": "2H", "quadrupole_coupling_size_MHz": 0.194, "highest_NQR_line_MHz": 0.147}, "H4": {"Vzz_1e21_V_per_m2": 2.78, "asymmetry": 0.06, "isotope": "2H", "quadrupole_coupling_size_MHz": 0.192, "highest_NQR_line_MHz": 0.147}, "H5": {"Vzz_1e21_V_per_m2": 2.83, "asymmetry": 0.05, "isotope": "2H", "quadrupole_coupling_size_MHz": 0.195, "highest_NQR_line_MHz": 0.149}, "H6": {"Vzz_1e21_V_per_m2": 2.77, "asymmetry": 0.04, "isotope": "2H", "quadrupole_coupling_size_MHz": 0.192, "highest_NQR_line_MHz": 0.145}, "H7": {"Vzz_1e21_V_per_m2": 2.84, "asymmetry": 0.07, "isotope": "2H", "quadrupole_coupling_size_MHz": 0.196, "highest_NQR_line_MHz": 0.151}, "H8": {"Vzz_1e21_V_per_m2": 2.72, "asymmetry": 0.03, "isotope": "2H", "quadrupole_coupling_size_MHz": 0.188, "highest_NQR_line_MHz": 0.142}, "H9": {"Vzz_1e21_V_per_m2": 2.88, "asymmetry": 0.08, "isotope": "2H", "quadrupole_coupling_size_MHz": 0.199, "highest_NQR_line_MHz": 0.154}, "H10": {"Vzz_1e21_V_per_m2": 2.84, "asymmetry": 0.04, "isotope": "2H", "quadrupole_coupling_size_MHz": 0.196, "highest_NQR_line_MHz": 0.149}, "H11": {"Vzz_1e21_V_per_m2": 2.83, "asymmetry": 0.06, "isotope": "2H", "quadrupole_coupling_size_MHz": 0.195, "highest_NQR_line_MHz": 0.15}, "H12": {"Vzz_1e21_V_per_m2": 2.87, "asymmetry": 0.07, "isotope": "2H", "quadrupole_coupling_size_MHz": 0.198, "highest_NQR_line_MHz": 0.152}, "H13": {"Vzz_1e21_V_per_m2": 2.8, "asymmetry": 0.04, "isotope": "2H", "quadrupole_coupling_size_MHz": 0.193, "highest_NQR_line_MHz": 0.147}, "H14": {"Vzz_1e21_V_per_m2": 2.91, "asymmetry": 0.07, "isotope": "2H", "quadrupole_coupling_size_MHz": 0.201, "highest_NQR_line_MHz": 0.154}, "H15": {"Vzz_1e21_V_per_m2": 2.78, "asymmetry": 0.02, "isotope": "2H", "quadrupole_coupling_size_MHz": 0.192, "highest_NQR_line_MHz": 0.145}, "O": {"Vzz_1e21_V_per_m2": 14.5, "asymmetry": 0.35, "isotope": "17O", "quadrupole_coupling_size_MHz": 8.95, "highest_NQR_line_MHz": 2.62}, "S": {"Vzz_1e21_V_per_m2": -27.7, "asymmetry": 0.62, "isotope": "33S", "quadrupole_coupling_size_MHz": 46.6, "highest_NQR_line_MHz": 24.7}, "Br": {"Vzz_1e21_V_per_m2": 72.7, "asymmetry": 0.09, "Vzz_axis": "towards a neighbouring C", "isotope": "79Br", "quadrupole_coupling_size_MHz": 542, "highest_NQR_line_MHz": 272}}}, "structure": {"cell": {"a": 5.111, "b": 10.43, "c": 13.313, "beta": 99.36}, "sites": [["C", "2a", -0.0017, 0, 0.3098], ["C", "2a", 0.0305, 0.3196, 0.2481], ["C", "2a", 0.0621, 0.6312, 0.5394], ["C", "2a", 0.0922, 0.1568, 0.8731], ["C", "2a", 0.0754, 0.7721, 0.1186], ["C", "2a", 0.0799, 0.875, 0.1847], ["C", "2a", 0.1284, 0.5243, 0.6025], ["C", "2a", 0.1752, 0.0662, 0.2612], ["C", "2a", 0.1814, 0.6511, 0.4544], ["C", "2a", 0.2321, 0.9853, 0.1802], ["C", "2a", 0.2382, 0.786, 0.045], ["C", "2a", 0.3187, 0.4378, 0.5775], ["C", "2a", 0.3695, 0.5642, 0.4323], ["C", "2a", 0.3958, -0.005, 0.1062], ["C", "2a", 0.3981, 0.8946, 0.0377], ["C", "2a", 0.4396, 0.4573, 0.4928], ["C", "2a", 0.4352, 0.4016, 0.0452], ["H", "2a", 0.0347, 0.1106, 0.799], ["H", "2a", 0.0341, 0.8117, 0.8339], ["H", "2a", 0.073, 0.0871, 0.9324], ["H", "2a", 0.0886, 0.1976, 0.4443], ["H", "2a", 0.0963, 0.4172, 0.2669], ["H", "2a", 0.1317, 0.7954, 0.7114], ["H", "2a", 0.1246, 0.7325, 0.405], ["H", "2a", 0.3014, 0.1834, 0.8796], ["H", "2a", 0.2429, 0.7082, -0.009], ["H", "2a", 0.2638, 0.4638, 0.0236], ["H", "2a", 0.3733, 0.3548, 0.6253], ["H", "2a", 0.4143, 0.8901, 0.5259], ["H", "2a", 0.3635, 0.3071, 0.0632], ["H", "2a", 0.5193, 0.0791, 0.1032], ["H", "2a", 0.5488, 0.4394, 0.1159], ["O", "2a", 0.0618, 0.3833, 0.737], ["S", "2a", 0.3158, 0.2177, 0.2881], ["Br", "2a", 0.468, 0.0912, 0.6846]], "relaxed_in": "r²SCAN+rVV10", "starting_structure": "a measured one from the Crystallography Open Database"}, "ground_state": {"method": "r²SCAN+rVV10", "program": "dft", "energy_above_hull_meV_per_atom": 167, "magnetic_order": "none"}, "notes_on_the_results": {"notes": ["Among the atoms of Br, Vzz lies along 2 different directions.", "By Löwdin's projections, Br's p orbital along the axis of Vzz holds 1.21 electrons, and the two across it 1.94 each on average. These counts move charge from anions to cations, so they compare only between sites with like neighbours, and to about 0.03 electron. In our tests such counts followed large changes of a gradient, but not always those of about 10%.", "Where the asymmetry is near 1, Vzz's sign and axis say little.", "The remaining notes are on the crystal's structure and ground state.", "Its volume ends 7% smaller than in the measured structure from which it began. The calculation leaves out thermal and zero-point expansion."]}, "run_times": {"this_property": ["r²SCAN+rVV10 single point with electric field gradients (70 atoms, 56 k-points): 64 s on 16 vCPUs (Intel Xeon).", "r²SCAN+rVV10 single point (70 atoms, 56 k-points): 40 s on 16 vCPUs (AMD EPYC).", "Together these used 28 vCPU-minutes."]}}